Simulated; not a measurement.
{"formula": "GeSe2", "space_group": "I-42d", "property": "a dopant's or impurity's charge states, levels and formation energy", "of": {"defect": "Mg on Ge's site"}, "series": ["Guests on Ge's site in GeSe2 (I-42d)", "Mg on Ge's site in different crystals"], "results": {"r²SCAN+rVV10": {"method": {"name": "r²SCAN+rVV10 supercell at one k-point, searched from several starting structures in PBEsol, corrected for its size, and set against HSE06's band edges, with the energies of the states that are stable or nearly so from a larger supercell of 96 atoms", "program": "VASP 6.6.1 for the supercells and the alignment of the band edges, and our DFT code for the host's permittivities, gap in HSE06 and competing phases, with our own scripts for the search, the relaxations and the size correction", "known_error": "As it's run here, against 16 measured levels of s and p elements on a site (12 in Si or Ge), this method was 0.09 eV off on average, or 7% of the gap (34% at worst), where guessing mid-gap is 31% off. That passed our mark. It gave no value for 2 more. The tests of the method as it's run here weren't blind: the calculation, and our rules for which values count, were refined after results on those cases had been seen, though nothing was fitted to them. Localised holes have come out as much as 0.8 eV too deep, which for Zn in Ga₂O₃ was 108% of the measured depth. Formation energies were checked only for 8 interstitial 3d metals in Si, and were 0.43 eV (16%) from measured ones on average, and mostly too low.", "formation_energies": "They are VASP's, all raised by 0.01 eV, which is our DFT code's difference from it on single points at a charge of −2, each with its own elements. That is because VASP's PAW files here are lighter."}, "values": {"host_band_gap_in_HSE06_eV": 2.38, "stable_charges": [0, -1, -2], "further_charges_may_be_stable": true, "transition_levels": [{"charges": "0/-1", "rests_on": "the carrier's orbital in the distorted cell without it, which avoids self-interaction", "above_valence_band_eV": 0.91, "below_conduction_band_eV": 1.47}, {"charges": "-1/-2", "rests_on": "the carrier's orbital in the distorted cell without it, which avoids self-interaction", "above_valence_band_eV": 0.92, "below_conduction_band_eV": 1.45, "kind": "hole localised at the defect"}], "formation_energy_with_fermi_level_at_valence_band_top_eV": {"0": 1.91, "-1": 2.82, "-2": 3.74}, "formation_energy_with_fermi_level_in_mid_gap_eV": 1.37, "growth_for_these_energies": {"favours_the_defect": "most", "chemical_potentials_from_elements_at_0_K_eV": {"Mg": -3.02, "Ge": -0.9}, "in_equilibrium_with": ["elemental Se", "solid Mg₂GeSe₄ from the Materials Project"]}, "unpaired_electrons": {"0": 0, "-1": 1, "-2": 0}, "capture_of_a_carrier": {"charge_before": -1, "captures": "electron", "zero_phonon_line_eV": 1.45, "relaxation_energy_eV": 0.35, "mean_phonon_energy_meV": 23, "huang_rhys_factor": 14.9, "classical_barrier_to_nonradiative_capture_eV": 0.89, "emission_width_at_300_K_eV": 0.32}}, "bader_charges": {"method": "Bader's partition of r²SCAN+rVV10's density in our DFT code, on VASP's structures and spins, in units of e. They are usually much smaller than formal charges.", "by_the_cell's_charge": {"0": {"guest": 1.65, "atom_that_it_replaces": 1.01, "nearest_neighbours": [{"element": "Se", "count": 5, "mean_charge": -0.6, "in_the_perfect_crystal": -0.5}]}, "−2": {"guest": 1.63, "atom_that_it_replaces": 1.01, "nearest_neighbours": [{"element": "Se", "count": 4, "mean_charge": -0.86, "in_the_perfect_crystal": -0.5}]}}}, "second_code": {"method": "Our DFT code repeated the stable states in r²SCAN+rVV10 as single points on VASP's structures and spins, with its own PAW files and its own energies of the elements. It then searched each for a lower electronic state, with the spin free and the atoms held. The structures, the band edges, any change in a larger supercell and any hydrogen-like estimate are taken from the first calculation, so those aren't checked. For a localised carrier only the closed shell at its structure was repeated, since its energy is taken from that.", "levels_above_valence_band": {"(0/−1)": {"VASP_eV": 0.91, "dft_eV": 0.93, "difference_as_percent_of_the_gap": 0.8}, "(−1/−2)": {"VASP_eV": 0.92, "dft_eV": 0.91, "difference_as_percent_of_the_gap": -0.7}}, "formation_energy_from_the_elements_in_mid_gap": {"VASP_eV": -0.75, "dft_eV": -0.74, "difference_as_percent": 0.7}, "search_by_charge": {"0": "It found no state more than 0.05 eV lower.", "−2": "It found no state more than 0.05 eV lower."}}}, "HSE06": {"method": {"name": "HSE06 supercell at one k-point, with the atoms relaxed from where r²SCAN+rVV10 left them after a search in PBEsol, and corrected for its size, with r²SCAN+rVV10's changes of energy in a larger supercell of 96 atoms", "program": "Our DFT code, after the semilocal runs in VASP 6.6.1, with our own scripts for the search, the relaxations and the size correction", "known_error": "As it's run here, against 18 measured levels of s and p elements on a site (13 in Si or Ge), this method was 0.08 eV off on average, or 9% of the gap (36% at worst), and mostly too high, where guessing mid-gap is 32% off. That passed our mark. The tests of the method as it's run here weren't blind: the calculation, and our rules for which values count, were refined after results on those cases had been seen, though nothing was fitted to them. It usually binds a localised hole less deeply than the study in r²SCAN does."}, "values": {"host_band_gap_eV": 2.45, "stable_charges": [0, -2], "further_charges_may_be_stable": true, "transition_levels": [{"charges": "0/-2", "above_valence_band_eV": 1.07, "below_conduction_band_eV": 1.37}]}}, "DD-RSH-CAM": {"method": {"name": "DD-RSH-CAM supercell at one k-point, with the atoms relaxed from where r²SCAN+rVV10 left them after a search in PBEsol, and corrected for its size, with r²SCAN+rVV10's changes of energy in a larger supercell of 96 atoms", "program": "Our DFT code, after the semilocal runs in VASP 6.6.1, with our own scripts for the search, the relaxations and the size correction", "known_error": "As it's run here, against 16 measured levels of s and p elements on a site (13 in Si or Ge), this method was 0.10 eV off on average, or 10% of the gap (42% at worst), and mostly too high, where guessing mid-gap is 31% off. That passed our mark. It gave no value for 2 more. The tests of the method as it's run here weren't blind: the calculation, and our rules for which values count, were refined after results on those cases had been seen, though nothing was fitted to them. Localised holes have come out over 1 eV too deep, which for Li in MgO is over 150% of the measured depth."}, "values": {"host_band_gap_eV": 2.85, "stable_charges": [0, -2], "further_charges_may_be_stable": true, "transition_levels": [{"charges": "0/-2", "above_valence_band_eV": 1.27, "below_conduction_band_eV": 1.58}]}}}, "formation_energy_from_the_elements_in_mid_gap": {"about": "The guest comes from its element at 0 K, and any atom that it replaces returns to its own, so no compound limits their chemical potentials. The Fermi level is in the middle of HSE06's gap, and each method has its own lowest charge there. The elements have r²SCAN's structures and magnetic orders in each method, but for weak moments and moves worth under 0.05 eV, and any change that r²SCAN found in a larger supercell is added in each. Unless it's noted otherwise, the r²SCAN and rev-vdW-DF2 values are VASP's, shifted by our DFT code's difference from it on single points in r²SCAN. The HSE06 value comes from the same code and supercells as its levels, with no dispersion forces. The rev-vdW-DF2 value comes from single points in VASP on r²SCAN's structures and spins, at each charge within 0.5 eV of the lowest in r²SCAN. HSE06's and rev-vdW-DF2's formation energies haven't been checked against measurements.", "r²SCAN+rVV10": {"program": "VASP, shifted towards our DFT code", "charge": -2, "energy_eV": -0.74}, "HSE06": {"program": "our DFT code", "charge": -2, "energy_eV": -0.48, "by_charge_with_fermi_level_at_valence_band_top_eV": {"0": -0.18, "−2": 1.96}}, "rev-vdW-DF2": {"program": "VASP, shifted towards our DFT code", "charge": -2, "energy_eV": -0.49}, "agreement": {"on_the_sign": "they agree", "spread_eV": 0.26, "spread_as_percent_of_the_mean_size": 46}}, "explaining_quantities": {"about": "These are for the first supercell, and the charges that came out stable, except those whose energy is only an estimate. Each functional relaxes from the last one's structure, and stops once it's predicted to gain under 8 meV more (16 in r²SCAN, after its first step), so distances may be a few hundredths of an Å off its own minimum, or still the last one's. One k-point can split bonds that should be equal, by as much as 6% for a soft centre in a narrow gap, and so a splitting of that size doesn't show a real distortion. A guest's move off its site may be false too. Orbitals are Kohn–Sham ones at the supercell's one k-point, which misses the band edges, and count from that functional's own valence-band top with no correction for the cell's charge, so they aren't transition levels. The nearest atoms needn't all be bonded.", "host_band_edges_on_r²SCAN+rVV10's_structure_with_the_mean_potentials_aligned": {"r²SCAN+rVV10": {"valence_band_top_eV": 0.0, "conduction_band_bottom_eV": 1.8}, "HSE06": {"valence_band_top_eV": -0.28, "conduction_band_bottom_eV": 2.09}}, "host_static_permittivity_in_r²SCAN_principal_values": [9.4, 9.4, 10.5], "r²SCAN+rVV10": {"moments_and_shares": "within VASP's atomic spheres", "nearest_atoms_of_the_replaced_atom_Å": {"Se": [2.37, 2.37, 2.37, 2.37]}, "by_charge": {"0": {"nearest_atoms_Å": {"Se": [2.46, 2.48, 2.84, 2.89, 2.91]}, "guest_off_its_site_Å": 1.66, "largest_move_of_a_host_atom_Å": 0.89, "the_cell's_moment_μB": 0, "highest_filled_orbital": {"eV": 0.14, "percent_on_the_guest": 0}, "lowest_empty_orbital": {"eV": 1.75, "percent_on_the_guest": 0}}, "-1": {"nearest_atoms_Å": {"Se": [2.51, 2.51, 2.56, 2.63]}, "guest_off_its_site_Å": 0.11, "largest_move_of_a_host_atom_Å": 0.41, "percent_of_the_trapped_carrier_on_the_guest": 0}, "-2": {"nearest_atoms_Å": {"Se": [2.54, 2.54, 2.54, 2.54]}, "guest_off_its_site_Å": 0.02, "largest_move_of_a_host_atom_Å": 0.22, "the_cell's_moment_μB": 0, "highest_filled_orbital": {"eV": 0.17, "percent_on_the_guest": 0}, "lowest_empty_orbital": {"eV": 2.15, "percent_on_the_guest": 0}}}}, "HSE06": {"moments_and_shares": "Hirshfeld's and Voronoi's, in our DFT code", "nearest_atoms_of_the_replaced_atom_Å": {"Se": [2.36, 2.36, 2.36, 2.36]}, "by_charge": {"0": {"nearest_atoms_Å": {"Se": [2.45, 2.46, 2.83, 2.91, 2.92]}, "guest_off_its_site_Å": 1.6, "largest_move_of_a_host_atom_Å": 0.88, "the_cell's_moment_μB": 0, "highest_filled_orbital": {"eV": 0.11, "percent_on_the_guest": 1}, "lowest_empty_orbital": {"eV": 2.53, "percent_on_the_guest": 1}}, "-2": {"nearest_atoms_Å": {"Se": [2.53, 2.53, 2.53, 2.53]}, "guest_off_its_site_Å": 0.02, "largest_move_of_a_host_atom_Å": 0.22, "the_cell's_moment_μB": 0, "highest_filled_orbital": {"eV": 0.16, "percent_on_the_guest": 2}, "lowest_empty_orbital": {"eV": 2.83, "percent_on_the_guest": 0}}}}, "DD-RSH-CAM": {"moments_and_shares": "Hirshfeld's and Voronoi's, in our DFT code", "nearest_atoms_of_the_replaced_atom_Å": {"Se": [2.36, 2.36, 2.36, 2.36]}, "by_charge": {"0": {"nearest_atoms_Å": {"Se": [2.44, 2.46, 2.81, 2.92, 2.93]}, "guest_off_its_site_Å": 1.59, "largest_move_of_a_host_atom_Å": 0.88, "the_cell's_moment_μB": 0, "highest_filled_orbital": {"eV": 0.13, "percent_on_the_guest": 1}, "lowest_empty_orbital": {"eV": 2.91, "percent_on_the_guest": 1}}, "-2": {"nearest_atoms_Å": {"Se": [2.53, 2.53, 2.53, 2.53]}, "guest_off_its_site_Å": 0.01, "largest_move_of_a_host_atom_Å": 0.21, "the_cell's_moment_μB": 0, "highest_filled_orbital": {"eV": 0.18, "percent_on_the_guest": 2}, "lowest_empty_orbital": {"eV": 3.25, "percent_on_the_guest": 0}}}}}, "structure": {"host": {"relaxed_in": "r²SCAN+rVV10", "relaxed_by": "our DFT code", "cell": {"a": 5.793, "c": 9.642}, "sites": [["Ge", "4a", 0, 0, 0], ["Se", "8d", 0.2477, 0.25, 0.125]], "starting_structure": "a calculated one from the Materials Project"}, "defect_in_r²SCAN+rVV10": {"supercell_vectors_Å": [[-11.586, 0.0, 0.0], [0.0, -11.586, 0.0], [-5.793, -5.793, 9.642]], "the_16_nearest_atoms_from_the_guest_by_charge_Å": {"0": [["Se", -1.96, 1.47, 0.27], ["Se", 1.79, -1.69, 0.23], ["Se", 0.8, 0.7, 2.64], ["Se", 1.62, 1.17, -2.08], ["Se", -1.01, -0.92, 2.57], ["Se", -1.76, -1.46, -2.08], ["Ge", 3.16, -0.24, -0.9], ["Ge", -3.27, -0.01, -0.89], ["Se", 1.36, 4.21, 0.48], ["Se", 4.36, 1.32, 0.43], ["Ge", -0.2, 2.54, 3.94], ["Se", -4.45, -1.58, 0.45], ["Ge", -0.03, -2.76, 3.89], ["Se", -1.54, -4.49, 0.45], ["Se", -1.53, 1.36, -4.33], ["Se", 1.35, -1.65, -4.31]], "-1": [["Se", 1.61, 1.52, 1.19], ["Se", -1.51, 1.56, -1.26], ["Se", 1.57, -1.6, -1.23], ["Se", -1.55, -1.83, 1.09], ["Ge", 0.19, 2.89, 2.33], ["Ge", -2.81, 0.13, -2.46], ["Ge", 2.9, -0.17, -2.42], ["Ge", -0.02, -3.04, 2.4], ["Se", -1.32, 1.45, 3.5], ["Se", 1.47, -1.5, 3.43], ["Se", -1.38, -1.41, -3.62], ["Se", 1.51, 1.4, -3.62], ["Se", -4.3, 1.44, 1.12], ["Se", -1.33, 4.35, 1.17], ["Se", -4.28, -1.4, -1.35], ["Se", 1.53, 4.28, -1.29]], "-2": [["Se", 1.58, 1.59, 1.19], ["Se", -1.57, 1.58, -1.22], ["Se", -1.6, -1.58, 1.18], ["Se", 1.6, -1.59, -1.17], ["Ge", -0.17, -2.9, 2.36], ["Ge", 0.13, 2.89, 2.37], ["Ge", 2.9, -0.16, -2.38], ["Ge", -2.9, 0.15, -2.39], ["Se", 1.39, -1.48, 3.49], ["Se", 1.46, 1.38, -3.51], ["Se", -1.4, 1.46, 3.52], ["Se", -1.47, -1.42, -3.52], ["Se", -1.41, 4.34, 1.24], ["Se", -4.35, -1.38, -1.26], ["Se", 4.36, 1.37, -1.25], ["Se", 1.36, -4.37, 1.24]]}}}, "notes": {"on all the methods": ["Charges from 0 to −2 were calculated, in a supercell of 48 atoms whose images lie 11.6 Å apart. There, at one mean-value k-point, away from Γ, VASP relaxed 36 defect structures with PBEsol, and then, with r²SCAN+rVV10, the best at each charge that the defect held. A relaxation stops, often at its first step in the second functional, once it is predicted to gain under 4 meV more in the first or 8 meV in the second (16 after its first step), and that gain is counted. One that runs out of steps may have up to 50 meV left. The size correction (after Kumagai and Oba) uses a static permittivity of 9.4 to 10.5 by axis. Of the structures in PBEsol, 20 began from random distortions, at charges of 0, −1 and −2. Where PBEsol left other forms near the best there, the lowest few were relaxed in r²SCAN+rVV10 too. Last, three in PBEsol began from the best structure of a nearby charge. That stage found no clearly lower state that is counted.", "At a charge of −2 at least one starting structure didn't settle, or moved atoms too far out for this cell, and is left out. No run was made at a positive charge, since the search stops where PBEsol shows no level of the defect's own for more holes, so such a state isn't ruled out.", "This Mg has no valence electron left to give once the defect's charge is −2, so at 0 the further holes are on the host's atoms.", "Only the nearest neighbours are listed, so longer bonds may be left out.", "Every value leaves out spin–orbit coupling, which in r²SCAN+rVV10 narrows the host's gap by 0.06 eV (4%).", "The host was relaxed with its symmetry kept. On a coarser k-mesh that both codes took, VASP's gap with the supercell's PAW files differs from our DFT code's in HSE06 by +0.000 eV (+0.0%), and in DD-RSH-CAM by −0.019 eV (−0.7%).", "DD-RSH-CAM's share of exact exchange comes from the electronic permittivity in r²SCAN, and wasn't made self-consistent. Fitted to the screening in the random-phase approximation on r²SCAN's bands, its inverse range is 1.19 Å⁻¹.", "The search can still miss a lower structure. In 91 settled defects of a random sample, twelve further random starting structures at each charge that they held lowered the least energy at some Fermi level by over 0.1 eV in 11, in r²SCAN's first supercell. The median of those falls was 0.4 eV (17% of the gap), and the largest 1.9 eV. Counting unstable charges too, 27 of 424 states fell by over 0.1 eV. This record's values include no such further random structures.", "To scale any error here, 0.1 eV is 4.2% of this crystal's gap in HSE06. The tests and other runs of ours that the methods' notes cite mostly used earlier builds of the programs."], "on r²SCAN+rVV10": ["Aligned by the mean electrostatic potential, HSE06's valence-band top lies 0.28 eV below r²SCAN+rVV10's, and its conduction-band bottom 0.29 eV above r²SCAN+rVV10's, whose gap is 1.80 eV with the supercell's settings. Unless it is said below, a deep level stays put while those edges move, so its depth changes by that edge's shift.", "With r²SCAN+rVV10, VASP also relaxed the states that are stable or nearly so in a larger supercell, of 96 atoms whose images lie 15.1 Å apart, and corrected them likewise. That changed their energies by −0.18 eV at 0, 0.00 eV at −1, 0.00 eV at −1 with the hole trapped and −0.03 eV at −2. The results include those changes, while the structures and the relaxation that follows a capture are the first cell's. Any other charge takes the change of the nearest one that was repeated without a trapped carrier. Counting from the valence-band top, the first cell alone gave (0/−1) unsettled at 0.73 eV; (−1/−2) at 0.95 eV. A still larger cell might move (0/−1) by up to as much again, either way.", "At the level (−1/−2) the hole is localised on a single Se (one with 1 Ge and 1 Mg neighbours). Its energy is taken from the orbital that it empties, in the distorted cell with that orbital filled, since r²SCAN would spread it out, and moves with the valence-band top from r²SCAN to HSE06.", "At a charge of −2, it has 4 Se at 2.54 Å, where Ge had 4 Se at 2.37 Å. At a charge of 0, it has 5 Se at 2.46 to 2.91 Å, where Ge had 4 Se at 2.37 Å, and lies 1.7 Å off the site, and 2 Se atoms have moved 0.8 to 0.9 Å towards the defect's site, and two Se have formed a bond of 2.43 Å. At a charge of −1 the defect has the localised hole. 49% of its orbital is on one Se, with 17% on another Se nearby. The first Se's bond to Ge, of 2.28 Å, lengthens by 0.08 Å, and its bond to Mg, of 2.54 Å, lengthens by 0.10 Å. The Se moves 0.22 Å relative to those neighbours.", "At a charge of −1 the defect can capture an electron from the conduction-band bottom, which frees 1.45 eV. Of that relaxation, 0.05 eV is the correction for the cell's size, mostly for the ions' polarisation beyond it. The motion and its forces are only those within the cell. By the forces that set off that motion, the phonons' mean energy is 23 meV, and so the Huang–Rhys factor is 15. That makes the band 0.21 eV wide at half its height in the cold, and 0.32 eV at 300 K. The two states' parabolas cross 0.89 eV up, which is the classical barrier to capture without light. Any error in HSE06's gap passes into these energies. Stiff modes rule the phonons' mean energy, so the Huang–Rhys factor is a lower bound. In our tests of an earlier version of this method in GaN, emission peaks were 0.15 to 0.9 eV too low, or 4 to 26% of its gap.", "With the Fermi level less than 0.50 eV below the conduction-band bottom its energy is below zero, so it would form until it had pushed the Fermi level back.", "The charge −1 is stable by only 0.01 eV, which is within this method's error, so it may not be stable at all.", "The chemical potentials rest on energies at 0 K in r²SCAN+rVV10, by our DFT code, of the elements, the host and any competing phases, each relaxed within its symmetry and searched for lower magnetic states in small cells. Those phases were picked from lists of known and predicted crystals by earlier calculations and learned potentials' estimates, so one may have been missed. Unmeasured cells that seem to be only the host with a little of the guest weren't counted."], "on HSE06": ["Our DFT code then relaxed the perfect cell and four of the defect's structures in HSE06, on the same lattice but without dispersion forces. The perfect cell's atoms moved by up to 0.02 Å, which gained 0.05 eV, and the defect's structures were given the same moves beforehand. The valence-band top and the gap of 2.44 eV are HSE06's by our DFT code for the crystal's own cell, whose atoms were relaxed likewise, but on a k-mesh and with its symmetry kept. That widened the gap by 0.07 eV.", "At each structure's end our DFT code searched for a lower electronic state, with the net spin free. The atoms were held in that search, so it can miss a state that is lower only once they have moved. For the states that count it found none more than 0.03 eV lower.", "With r²SCAN+rVV10, VASP also relaxed the states that are stable or nearly so in a larger supercell, of 96 atoms whose images lie 15.1 Å apart, and corrected them likewise. That changed their energies by −0.18 eV at 0, 0.00 eV at −1 and −0.03 eV at −2. HSE06 wasn't run in that cell, and its energies at those charges are given the same changes. A still larger cell might move a level by up to as much again, either way. Any other charge takes the change of the nearest one that was repeated without a trapped carrier. Where its own hole is spread and not trapped, that state takes the change of the one without it.", "As the Fermi level rises through the gap, the defect's charge goes from 0 to −2. (0/−2) lies 1.07 eV above the valence-band top and 1.37 eV below the conduction-band bottom. It takes more than one electron at once (negative U), and there the charge −1 lies 0.30 eV higher. No positive state was found to be stable in the gap.", "Counting from the valence-band top, the study from r²SCAN+rVV10's energies, in HSE06's gap of 2.38 eV on r²SCAN's structure, has (0/−1) at 0.91 eV; (−1/−2) at 0.92 eV. That study's energy at a charge of −1 isn't plain r²SCAN's, whose self-interaction tends to spread a carrier. The trapped hole's energy is taken from its orbital, as calculated in the same structure without that carrier.", "At a charge of −2, it has 4 Se at 2.53 Å, where Ge had 4 Se at 2.36 Å. At a charge of 0, it has 5 Se at 2.45 to 2.92 Å, where Ge had 4 Se at 2.36 Å, and lies 1.6 Å off the site, and 2 Se atoms have moved 0.9 Å towards the defect's site, and two Se have formed a bond of 2.37 Å.", "The defect's own relaxation in HSE06 gained 0.04 eV at 0, 0.01 eV at −1 and 0.02 eV at −2. With self-interaction taken out, the study in r²SCAN traps a hole 0.92 eV from the valence-band top, at a charge of −1. Methods can differ by half an eV or more on such a carrier, even on one structure.", "The following capture's numbers are only for information, and aren't settled, since one of its two states isn't counted as stable. At a charge of −1 the defect can capture a hole from the valence-band top, which frees 1.37 eV. Its luminescence isn't settled, since in one parabola the forces would account for under half of the relaxation within the cell (as where a bond forms or breaks, or more rarely where one k-point sets the two states' unlike orientations apart in energy), so these numbers are only for information. Of that relaxation, 0.05 eV is the correction for the cell's size, mostly for the ions' polarisation beyond it. The motion and its forces are only those within the cell. Any error in HSE06's gap passes into these energies. So this capture's relaxation may include a step from one well to another, which one pair of parabolas doesn't describe, and no phonon energy, Huang–Rhys factor, barrier or width is given. This capture is at the level (0/−1), 1.37 eV above the valence-band top and 1.08 eV below the conduction-band bottom. That isn't among the levels above, since the state at a charge of −1 misses being stable by 0.30 eV where it comes nearest. In that state, with one unpaired electron and 50% of the atoms' spin on one Se, it has 4 Se at 2.51 to 2.64 Å, where Ge had 4 Se at 2.36 Å.", "HSE06 often makes so wide a gap too narrow, by a few tenths of an eV or, in the widest, by over 2 eV, so levels may lie further from one edge or both than is given, and one just inside the true gap may be missed."], "on DD-RSH-CAM": ["Our DFT code then relaxed the perfect cell and four of the defect's structures in DD-RSH-CAM, on the same lattice but without dispersion forces. The perfect cell's atoms moved by up to 0.02 Å, which gained 0.07 eV, and the defect's structures were given the same moves beforehand. The valence-band top and the gap of 2.85 eV are DD-RSH-CAM's by our DFT code for the crystal's own cell, whose atoms were relaxed likewise, but on a k-mesh and with its symmetry kept. That widened the gap by 0.09 eV. DD-RSH-CAM's share of exact exchange falls from 100% at short range to 14% at long range, which is the inverse of the crystal's electronic permittivity, and is half way between at 0.4 Å.", "At each structure's end our DFT code searched for a lower electronic state, with the net spin free. The atoms were held in that search, so it can miss a state that is lower only once they have moved. For the states that count it found none more than 0.03 eV lower.", "With r²SCAN+rVV10, VASP also relaxed the states that are stable or nearly so in a larger supercell, of 96 atoms whose images lie 15.1 Å apart, and corrected them likewise. That changed their energies by −0.18 eV at 0, 0.00 eV at −1 and −0.03 eV at −2. DD-RSH-CAM wasn't run in that cell, and its energies at those charges are given the same changes. A still larger cell might move a level by up to as much again, either way. Any other charge takes the change of the nearest one that was repeated without a trapped carrier. Where its own hole is spread and not trapped, that state takes the change of the one without it.", "As the Fermi level rises through the gap, the defect's charge goes from 0 to −2. (0/−2) lies 1.27 eV above the valence-band top and 1.58 eV below the conduction-band bottom. It takes more than one electron at once (negative U), and there the charge −1 lies 0.30 eV higher. No positive state was found to be stable in the gap.", "Counting from the valence-band top, the study from r²SCAN+rVV10's energies, in HSE06's gap of 2.4 eV, has (0/−1) at 0.91 eV; (−1/−2) at 0.92 eV. That puts (0/−1) 1.47 eV and (−1/−2) 1.45 eV below HSE06's conduction-band bottom. That study's energy at a charge of −1 isn't plain r²SCAN's, whose self-interaction tends to spread a carrier. The trapped hole's energy is taken from its orbital, as calculated in the same structure without that carrier.", "At a charge of −2, it has 4 Se at 2.53 Å, where Ge had 4 Se at 2.36 Å. At a charge of 0, it has 5 Se at 2.44 to 2.93 Å, where Ge had 4 Se at 2.36 Å, and lies 1.6 Å off the site, and 2 Se atoms have moved 0.9 Å towards the defect's site, and two Se have formed a bond of 2.38 Å.", "The defect's own relaxation in DD-RSH-CAM gained 0.04 eV at 0, 0.08 eV at −1 and 0.01 eV at −2. With self-interaction taken out, the study in r²SCAN traps a hole 0.92 eV from the valence-band top, at a charge of −1. Methods can differ by half an eV or more on such a carrier, even on one structure.", "The following capture's numbers are only for information, and aren't settled, since one of its two states isn't counted as stable. At a charge of −1 the defect can capture a hole from the valence-band top, which frees 1.56 eV. Its luminescence isn't settled, since in one parabola the forces would account for under half of the relaxation within the cell (as where a bond forms or breaks, or more rarely where one k-point sets the two states' unlike orientations apart in energy), so these numbers are only for information. The atoms then move, by 18.6 amu^½ Å in mass-weighted distance, and give 1.20 eV to phonons, so the emission peaks at 0.36 eV. Of that relaxation, 0.05 eV is the correction for the cell's size, mostly for the ions' polarisation beyond it. The motion and its forces are only those within the cell. Any error in DD-RSH-CAM's gap passes into these energies. So this capture's relaxation probably includes a step from one well to another, which one pair of parabolas doesn't describe, and no phonon energy, Huang–Rhys factor, barrier or width is given. This capture is at the level (0/−1), 1.56 eV above the valence-band top and 1.29 eV below the conduction-band bottom. That isn't among the levels above, since the state at a charge of −1 misses being stable by 0.30 eV where it comes nearest. In that state, with one unpaired electron and 56% of the atoms' spin on one Se, it has 4 Se at 2.50 to 2.65 Å, where Ge had 4 Se at 2.36 Å."]}, "run_times": ["HSE06 single point, with a search for lower states, in our DFT code, 2 runs (48 atoms): 129 to 182 s each on 8 vCPUs (AMD EPYC).", "HSE06 relaxation, with a search for lower states, in our DFT code, 6 runs (48 atoms): 115 to 832 s each on 8 vCPUs (AMD EPYC).", "HSE06 band edges of the host in our DFT code (6 atoms): 10 s on 16 vCPUs (AMD EPYC).", "HSE06 relaxation of the host's own cell in our DFT code (6 atoms): 11 s on 8 vCPUs (AMD EPYC).", "HSE06 band edges of the host in our DFT code (6 atoms): 81 s on 8 vCPUs (Intel Xeon).", "DD-RSH-CAM single point, with a search for lower states, in our DFT code, 2 runs (48 atoms): 188 to 235 s each on 8 vCPUs (AMD EPYC).", "DD-RSH-CAM relaxation, with a search for lower states, in our DFT code, 6 runs (48 atoms): 191 to 782 s each on 8 vCPUs (AMD EPYC).", "DD-RSH-CAM band edges of the host in our DFT code (6 atoms): 13 s on 16 vCPUs (AMD EPYC).", "DD-RSH-CAM relaxation of the host's own cell in our DFT code (6 atoms): 17 s on 8 vCPUs (AMD EPYC).", "DD-RSH-CAM band edges of the host in our DFT code (6 atoms): 32 s on 8 vCPUs (Intel Xeon).", "HSE06 single point of a reference in our DFT code, 2 runs (2 atoms): 16 to 17 s each on 8 vCPUs (AMD EPYC).", "r²SCAN+rVV10 single point, with a search for lower states, in our DFT code, 4 runs (48 atoms): 51 to 62 s each on 8 vCPUs (AMD EPYC).", "r²SCAN+rVV10 single point of a reference in our DFT code, 2 runs (2 atoms): 3 to 5 s each on 8 vCPUs (AMD EPYC, Intel Xeon)."]}